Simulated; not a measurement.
{"formula": "MnSc3Hf3N8", "space_group": "R-3m", "property": "band gap", "method": {"name": "HSE06, without phonons or spin–orbit coupling", "program": "dft", "known_error": "In our tests HSE06 left no gap in two magnets that are measured to have one of about 1 eV or more."}, "notes": ["The calculation keeps the crystal's symmetry, so it could miss a gap that needs orbitals or charges to order, or atoms to pair.", "The remaining notes are on the crystal's structure and ground state.", "r²SCAN can give a metal moments that are too large, or that the real one lacks, and can choose the wrong order."], "caution": "The crystal's structure or ground state is in some doubt; see the notes after the results.", "values": {"band_gap_eV": 0.0}, "structure": {"cell": {"a": 6.271, "c": 15.449}, "sites": [["Mn", "3a", 0, 0, 0], ["Sc", "9d", 0.5, 0, 0.5], ["Hf", "9e", 0.5, 0, 0], ["N", "6c", 0, 0, 0.2513], ["N", "18h", 0.1565, 0.8435, 0.0758]], "relaxed_in": "r²SCAN", "starting_structure": "a calculated one from the Alexandria database"}, "ground_state": {"method": "r²SCAN", "program": "dft", "energy_above_hull_meV_per_atom": 49, "band_gap_eV": 0.0, "band_gap_with_spin_orbit_eV": 0.0, "magnetic_order": "antiferromagnetic", "kind_of_order_is_decided_in_this_method": false}, "notes_on_the_results": {"notes": ["The remaining notes are on the crystal's structure and ground state.", "The magnetic order is undecided, since the lowest states are too close to rank with confidence."]}, "run_times": {"this_property": ["HSE06 single point with band energies, 2 runs (30 atoms, 64 k-points, bands at 9 k-points, spin-polarised): 2.7 to 6.3 min each on 32 vCPUs.", "PBEsol+U single point, 6 runs (30 atoms, 9 k-points, spin-polarised): 10 to 15 s each on 4 vCPUs (AMD EPYC), summing to 79 s.", "PBEsol+U search for the lowest filling of the orbitals (30 atoms, 9 k-points, spin-polarised, light settings): 14 s on 4 vCPUs (AMD EPYC).", "Together these used 4.9 vCPU-hours."]}}